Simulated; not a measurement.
{"formula": "La3BiAsO", "space_group": "P2_1/m", "property": "surface energy and work function", "of": {"face": "(1 0 -1)", "termination": "Bi, with 2 La at 1.49 Å beneath it as cut"}, "method": {"name": "r²SCAN+rVV10 on a slab", "program": "dft", "known_error": "In our r²SCAN tests, work functions were 0.2 eV too low on average and up to 0.7 (37 faces of 16 crystals), and five elements' mean surface energies within 21% of measurement; compounds' are untested."}, "notes": ["The surface stress is rough: in our test on one face of a metal, it went from 0.8 to 1.9 N/m with the mesh and the thickness.", "The cut breaks 11.8 La–Bi (3.30 to 3.45 Å) bonds per nm², for the two new faces together.", "The slab is bare and stoichiometric. A learned potential (PET-OMat) chose its cut and starting positions, from which r²SCAN+rVV10 relaxed it. A reconstruction may have been missed, and no other thickness was tried.", "The values leave out spin–orbit coupling."], "structure": {"cell": {"a": 9.162, "b": 4.336, "c": 9.38, "beta": 101.64}, "sites": [["La", "2e", 0.0743, 0.25, 0.3315], ["La", "2e", 0.3326, 0.25, 0.98], ["La", "2e", 0.6122, 0.25, 0.3498], ["Bi", "2e", 0.6721, 0.25, 0.7249], ["As", "2e", 0.1556, 0.25, 0.6582], ["O", "2e", 0.5853, 0.25, 0.0912]], "relaxed_in": "r²SCAN+rVV10", "starting_structure": "a calculated one from the Alexandria database", "slab": {"atoms": 24, "thickness_A": 14.4, "surface_cell": {"a": 4.34, "b": 11.71, "gamma": 90.0}}}, "values": {"surface_energy_J_per_m2": 1.09, "work_function_eV": 3.84, "tensile_surface_stress_averaged_over_directions_N_per_m": 0.2, "outer_atoms_move_out_from_slab_middle_A": {"Bi": -0.12}}, "ground_state": {"method": "r²SCAN+rVV10", "program": "dft", "energy_above_hull_meV_per_atom": 48, "magnetic_order": "none"}, "run_times": {"this_property": ["The learned potential PET-OMat, first guess at the structure, which DFT may not use (12 atoms): 9 s on 4 vCPUs (AMD EPYC).", "The learned potential PET-OMat, screening and relaxations of candidate slabs, 3 runs (at most 112 atoms): from 31 s (1 face) to 4.2 min (13 faces) on 16 vCPUs (AMD EPYC), summing to 5.3 min.", "r²SCAN+rVV10 relaxation in a fixed cell, 3 runs (24 atoms, 36 k-points, cell with vacuum): from 66 s (6 steps) to 84 s (5 steps) on 16 vCPUs, summing to 3.8 min.", "r²SCAN+rVV10 single point, 6 runs: from 26 s to 62 s (both of those: 12 atoms, 624 k-points) on 16 vCPUs, summing to 4.0 min.", "Together these used 3.5 vCPU-hours.", "These runs were for 3 cuts of its faces together."]}}